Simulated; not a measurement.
{"formula": "Ti2Ni9Ge", "space_group": "P4/mmm", "property": "optical response and colour of a metal", "method": {"name": "r²SCAN", "program": "dft", "known_error": "In our tests on 21 metals, its reflectance near 633 nm missed the measured one by 4 percentage points in the median, but by 19 to 28 in copper, TiN and AuAl₂, and in an earlier test by 38 in VN."}, "notes": ["The spectrum is that of independent particles, without local fields or spin–orbit coupling. The free electrons' damping isn't calculated, but taken as 0.1 eV. The transitions between bands are smeared by 0.1 eV, and their lifetimes, which would smooth peaks and dips, are left out.", "A reflectance is a flat surface's at normal incidence, and the colour is that of its mirror reflection in daylight. They and ε are means over polarisations. The film is free-standing and has that mean ε, and the sunlight is AM1.5G. The sphere is far smaller than the wavelength, and a value for a range is a mean over photon energy.", "The lowest plasmon is taken as the first energy at which ε₁ rises through zero with an ε₂ under 2, or under 5 if that zero is sharp. The strongest peak of energy loss can lie far higher. Over 8 eV ε₁ often grazes zero, so the plasmon can be many eV wide, and another zero could have counted. Its energy hasn't been tested against measurement."], "values": {"unscreened_plasma_energy_of_free_electrons_eV": 1.85, "least_unscreened_plasma_energy_over_polarisations_eV": 1.31, "polarisation_of_plasmon_and_onset": "across c", "lowest_plasmon_eV": 15.54, "interband_onset_eV": null, "reflectance_percent": {"450 nm": 63, "550 nm": 62, "633 nm": 66, "650 nm": 68}, "permittivity_at_633_nm": {"ε1": -8.3, "ε2": 34}, "interband_ε2": {"0.5 eV": 21, "0.75 eV": 43, "1 eV": 53, "1.25 eV": 55, "1.5 eV": 59, "2 eV": 32, "3 eV": 18, "5 eV": 7.5}, "plasmonic_quality_−ε1/ε2_at_633_nm": 0.25, "colour_CIELAB": {"L*": 83, "a*": 1, "b*": 0, "C*": 1}, "sunlight_absorbed_by_an_opaque_piece_percent": 36, "daylight_through_a_10_nm_film_percent": 13, "width_of_hyperbolic_range_eV": 0.0, "absorption_of_a_small_sphere_in_water_um2_per_um3": {"400 to 700 nm": 10, "700 to 1350 nm": 2.1}, "mean_interband_ε2_from_800_to_2500_nm": 49}, "structure": {"cell": {"a": 3.563, "c": 10.64}, "sites": [["Ti", "2g", 0, 0, 0.3322], ["Ni", "1c", 0.5, 0.5, 0], ["Ni", "2e", 0, 0.5, 0.5], ["Ni", "2h", 0.5, 0.5, 0.3312], ["Ni", "4i", 0, 0.5, 0.1645], ["Ge", "1a", 0, 0, 0]], "relaxed_in": "r²SCAN", "starting_structure": "a calculated one from the Alexandria database"}, "ground_state": {"method": "r²SCAN", "program": "dft", "energy_above_hull_meV_per_atom": 2, "magnetic_order": "none"}, "notes_on_the_results": {"notes": ["The free electrons' plasma energy is 1.85 eV (2.1 across c and 1.3 along c). The plasmon is given for light polarised across c, where the crystal conducts best. That polarisation's ε₁ first rises through zero at 0.24 eV, but with an ε₂ of 38 that is too damped to count as a plasmon. The lowest zero that is sharp, or has little loss, is the plasmon at 15.54 eV.", "Up to 8 eV, the mean ε₂ of the transitions between bands has local peaks of 61 at 0.9 eV and 60 at 1.4 eV. For light polarised across c, the ε₂ of the transitions between bands is already over 1 at 0.3 eV, the lowest energy that is looked at, so no onset is given. A clear window, in which it stays under 1 just above the plasmon, is looked for only where the plasmon lies under 5 eV.", "At 633 nm, depending on the polarisation, it reflects 67% across c and 65% along c, a contrast of 2 points.", "The absorption of a small sphere of it in water has no strong, clear peak between 0.5 and 5 eV, but rises to 70 μm² per μm³ by 5 eV. The sphere's plasmon needs ε₁ near −3.5 and a small ε₂.", "From 1.60 eV to 1.75 eV, ε₁ is negative for one polarisation and positive for another. But to count as hyperbolic it has to be larger in size than ε₂ in both, and no such range is 0.05 eV wide. Within that stretch it comes nearest at 1.65 eV, where ε is 7.3 + 53i across c and −8.7 + 64i along c."]}, "run_times": {"this_property": ["r²SCAN single point with independent-particle optics (12 atoms, 432 k-points, 202 bands, k·p interpolation between the k-points): 4.3 min on 4 vCPUs (AMD EPYC)."]}}